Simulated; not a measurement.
{"formula": "BiZn2SbO6", "space_group": "R3", "property": "lattice thermal conductivity", "of": {"temperature_K": 300}, "method": {"name": "the phonons' Boltzmann equation with three-phonon, four-phonon and isotope scattering, and wave-like tunnelling between branches, on forces from r²SCAN", "program": "The DFT code, phono3py 4.13 and FourPhonon 1.3, with our own scripts for the force constants", "known_error": "In our test of r²SCAN near 300 K on 7 crystals with such strongly damped phonons, it was typically a factor of 1.4 from the measured value, and mostly too low."}, "notes": ["The crystal is taken as perfectly ordered, and any mixing of its elements on one kind of site, as in a solid solution, would usually lower the conductivity, and greatly if their masses differ widely.", "The conductivity is a mean over directions, for the perfect lattice as it is at 0 K, whether or not that survives to this temperature.", "The force constants were fitted to the forces in 142 randomly displaced supercells, with Born charges found by perturbation theory with r²SCAN.", "The strongest bonds set the cubic forces' share, which says little of a loosely held atom.", "The carriers' medians are weighted by the heat that each mode carries, and that of the free path needn't be the product of the other two. These medians follow whichever modes still carry the heat, so more scattering can raise them.", "Branches are counted from the lowest at each wavevector.", "The phonons' mesh has 1,089 wavevectors, and a listed mode's share of the heat is that of all its equivalent wavevectors together. The modes nearest Γ also stand for the longer waves that the mesh misses, so their shares, and those of the lowest frequencies, depend on the mesh. The four-phonon rates are sampled at random, so the lifetime and share of a mode that is scattered mostly that way can be far off.", "Tunnelling between branches is in the conductivity, and is left out of the shares of the heat and of the medians.", "An element's sites are numbered in the order in which the structure lists them.", "Wavevectors q are in the reciprocal axes of the conventional cell.", "The vibrations are calculated without spin–orbit coupling, which can shift them with such heavy atoms.", "The remaining notes are on the crystal's structure and ground state.", "With spin–orbit coupling a gap in r²SCAN is usually too narrow, so it needn't be nearer the real one than the gap without."], "caution": "Some of these results are doubtful; see the notes after them.", "values": {"conductivity_W_per_m_K": 1.8, "conductivity_by_axis_W_per_m_K": {"a": 1.9, "b": 1.9, "c": 1.5}, "isotopically_pure_conductivity_W_per_m_K": 1.8, "conductivity_in_100_nm_grains_W_per_m_K": 1.4, "conductivity_by_axis_within_one_100_nm_grain_W_per_m_K": {"a": 1.6, "b": 1.6, "c": 1.2}, "frequency_below_which_heat_is_carried_in_100_nm_grains_cm-1": {"50%": 48, "90%": 290}, "percent_of_heat_by_the_lowest_three_branches_in_100_nm_grains": 68, "lattice_thermal_diffusivity_mm2_per_s": 0.7, "isochoric_heat_capacity_MJ_per_m3_K": 2.51, "heat_carriers": {"median_free_path_nm": 18, "median_speed_km_per_s": 2.3, "median_lifetime_ps": 6.9, "percent_of_heat_capacity_that_carries_half_the_heat": 0.41}, "frequency_below_which_heat_is_carried_cm-1": {"50%": 44, "90%": 234}, "percent_of_heat_by_frequency_cm-1": {"0 to 50": 62, "50 to 100": 18, "100 to 150": 5, "150 to 200": 4, "200 to 250": 2, "250 to 300": 2, "300 to 350": 1, "350 to 400": 0, "400 to 450": 1, "over 450": 4}, "percent_of_heat_by_branch": {"1": 20, "2": 33, "3": 22, "4": 3, "5": 2, "6": 1, "7 to 30": 19}, "modes_that_carry_the_most_heat": [{"branch": 2, "at": "q = (1/11, 0, 0)", "equivalent_wavevectors": 6, "frequency_cm-1": 22, "speed_km_per_s": 3.2, "lifetime_ps": 31, "percent_of_heat": 7.0}, {"branch": 3, "at": "q = (1/11, 0, 0)", "equivalent_wavevectors": 6, "frequency_cm-1": 39, "speed_km_per_s": 5.5, "lifetime_ps": 8.0, "percent_of_heat": 5.3}, {"branch": 3, "at": "q = (0, 1/11, 1/3)", "equivalent_wavevectors": 6, "frequency_cm-1": 48, "speed_km_per_s": 4.9, "lifetime_ps": 9.0, "percent_of_heat": 4.5}, {"branch": 1, "at": "q = (1/11, 0, 0)", "equivalent_wavevectors": 6, "frequency_cm-1": 15, "speed_km_per_s": 2.2, "lifetime_ps": 38, "percent_of_heat": 4.2}, {"branch": 2, "at": "q = (1/11, 0, 1/3)", "equivalent_wavevectors": 6, "frequency_cm-1": 26, "speed_km_per_s": 3.1, "lifetime_ps": 21, "percent_of_heat": 4.2}, {"branch": 2, "at": "q = (0, 1/11, 1/3)", "equivalent_wavevectors": 6, "frequency_cm-1": 25, "speed_km_per_s": 3.0, "lifetime_ps": 19, "percent_of_heat": 3.5}, {"branch": 3, "at": "q = (1/11, 0, 1/3)", "equivalent_wavevectors": 6, "frequency_cm-1": 47, "speed_km_per_s": 4.9, "lifetime_ps": 6.6, "percent_of_heat": 3.3}, {"branch": 1, "at": "q = (0, 1/11, 1/3)", "equivalent_wavevectors": 6, "frequency_cm-1": 23, "speed_km_per_s": 2.3, "lifetime_ps": 24, "percent_of_heat": 2.7}], "heat_capacity_weighted_anharmonic_linewidth_percent_of_frequency": 4.7, "cubic_forces_at_classical_thermal_displacements_percent_of_harmonic": 16, "four_phonon_percent_of_heat_carrying_phonons_scattering": 16, "tunnelling_percent_of_conductivity": 24}, "structure": {"cell": {"a": 5.329, "c": 16.085}, "sites": [["Bi", "3a", 0, 0, 0], ["Zn", "3a", 0, 0, 0.2034], ["Zn", "3a", 0, 0, 0.79], ["Sb", "3a", 0, 0, 0.5177], ["O", "9b", 0.0012, 0.6907, 0.5876], ["O", "9b", 0.0294, 0.3424, 0.1171]], "relaxed_in": "r²SCAN", "starting_structure": "a calculated one from the Alexandria database"}, "ground_state": {"method": "r²SCAN", "program": "dft", "energy_above_hull_meV_per_atom": 60, "magnetic_order": "none"}, "notes_on_the_results": {"notes": ["The conductivity would be 20% higher without four-phonon scattering, and unchanged in the relaxation-time approximation.", "Our own correction for the longest sound waves, which phono3py's mesh samples poorly, gives 13% of the conductivity.", "The grains' walls are taken to scatter every phonon. The conductivity in grains includes 0.42 W/(m K) of tunnelling, which was calculated again with the walls' scattering added to the modes' widths. The values by axis within one grain include tunnelling.", "Tunnelling isn't calculated again for the mean values without four-phonon scattering and with one isotope of each element, but is held at 0.42 W/(m K).", "By the fitted force constants, the lowest optical mode at Γ is 54 cm⁻¹, moving the atoms mostly along c, with 56% of its kinetic energy on Zn (56% on Zn2), 21% on O (15% on O1) and 17% on Sb; and the lowest mode of the waves that double the cell, at q = (0, 1/2, 1), is 34 cm⁻¹, with 32% of its kinetic energy on Bi, 32% on Zn (26% on Zn2), 21% on Sb and 15% on O. Under 40 cm⁻¹ the fit can be off by tens of cm⁻¹, and can hide a weak instability. A mode can be low because its atoms are heavy, so these shares needn't show which atom is held most loosely.", "At 300 K its phonons are strongly damped. Heat then also shifts their frequencies, which is left out, and can change the value by a third or more.", "A separate calculation of its harmonic spectrum, by frozen waves, found no imaginary mode at its own wavevectors.", "The remaining notes are on the crystal's structure and ground state.", "Without spin–orbit coupling, a wide gap in r²SCAN of an oxide of Bi is typically within about 10% of the measured edge of absorption."]}, "run_times": {"this_property": ["Drawing of randomly displaced supercells: 2 s on 4 vCPUs (AMD EPYC).", "r²SCAN single point, 144 runs: from 9 s (30 atoms, 2×2×2 k-mesh) to 27 s (50 atoms, 2×2×2 k-mesh) on 4 vCPUs (AMD EPYC), summing to 39 min.", "r²SCAN single point, 2 runs (50 atoms, 12 k-points): 11 to 13 s each on 16 vCPUs (AMD EPYC).", "r²SCAN DFPT permittivity and Born charges with their ground state (10 atoms, 81 k-points, further k-points of its own for the field's response): 12 s on 16 vCPUs (AMD EPYC).", "phono3py and FourPhonon, phonon Boltzmann transport with three-phonon scattering and randomly sampled four-phonon processes, after a fit of force constants to given forces (10 atoms, 1,089 three-phonon q-points): 3.4 min on 16 vCPUs (Intel Xeon).", "Together these used 3.7 vCPU-hours."]}}